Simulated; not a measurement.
{"property": "core-level binding energies and their shifts (XPS)", "surface": "hydroxylated monoclinic ZrO₂(-111), with 4.5 bridging OH per nm²", "species": "What this step leaves on the surface.", "step": "Later ligand exchange, on hydroxylated monoclinic ZrO₂(-111), with 4.5 bridging OH per nm²: first ZrCp(NMe₂)₃ binds at O–H and loses NMe₂ as HNMe₂; then the grafted group loses NMe₂ as HNMe₂ to another O–H; and in this step the grafted group loses NMe₂ as HNMe₂ to another O–H", "equation": "O–H* + (O)₂Zr(C₅H₅)(NMe₂)* → (O)₃Zr(C₅H₅)* + HNMe₂", "notation": "A star marks what is bound to the surface. The atoms before a grafted atom count the surface's hydrogens that its ligands have taken, and it may be bonded to more. Cp is cyclopentadienyl and NMe₂ is dimethylamido.", "molecules": ["ZrCp(NMe₂)₃, (cyclopentadienyl)tris(dimethylamido)zirconium", "HNMe₂, dimethylamine"], "structure_from": "r²SCAN+rVV10 in our DFT code relaxed it, after a search with a learned potential. In that functional the step's energy is +1.47 eV, where a negative one is downhill. That doesn't show that the step occurs, and the product may have lower forms.", "series": ["Core levels after a step on several surfaces: first ZrCp(NMe₂)₃ binds at X–H and loses NMe₂ as HNMe₂; then the grafted group loses NMe₂ as HNMe₂ to another X–H; and in this step the grafted group loses NMe₂ as HNMe₂ to another X–H, changing the surface", "Core levels after a step on hydroxylated monoclinic ZrO₂(-111), with 4.5 bridging OH per nm²: first a precursor of Zr binds at O–H and loses NMe₂ as HNMe₂; then the grafted group loses NMe₂ as HNMe₂ to another O–H; and in this step the grafted group loses NMe₂ as HNMe₂ to another O–H, changing the rest of the precursor", "Core levels after a step on hydroxylated monoclinic ZrO₂(-111), with 4.5 bridging OH per nm²: ZrCp(NMe₂)₃ loses one NMe₂ after another, the first as it arrives from the gas, changing the number of ligands already lost"], "slab": "The slab was cut from the bulk crystal, with 3 trilayers, of which the lowest is held. Water was split on it, at places that were sought with the learned potential PET-MAD and ranked in r²SCAN+rVV10. Its back has the same ending, which is held too. Here its cell has 78 O, 37 Zr, 14 H and 5 C in all, on 1.33 nm², which makes 0.75 of the added species per nm². Every OH bridges two Zr, whereas half of those on the like face of HfO₂ are terminal, so the two differ in their sites as well as their cation.", "definition": "A binding energy is the energy that takes one electron out of that atom's core shell, with the other electrons relaxed and the nuclei held, as in the main line of an X-ray photoelectron spectrum (XPS). It counts from the clean face's vacuum level, with the substrate's own lines held where they are on the clean face, as spectra are aligned in practice. A measured spectrum counts from the sample's Fermi level, and so lies several eV lower, so it's the distances between the lines here, the substrate's included, that compare with one. A shift is this line less the other, so that a positive one is a higher binding energy. Its initial-state part is the change in the depth of the shell's Kohn–Sham level without a hole, and its final-state part is the rest, which is negative where the hole is better screened. Satellites, multiplets and vibrations are left out.", "method": "Plane-wave PAW DFT in VASP 6.6.1, in r²SCAN, HSE06 and PBEsol, all on that one structure, with a cutoff of 450 eV, real-space projectors, Gaussian smearing of 0.05 eV, the Γ point, and the Coulomb kernel cut off across the vacuum. The PAW files are O, Zr_sv, H and C. Each energy is the difference of two self-consistent total energies, with and without the hole (ΔSCF). The hole is spherical and has no spin, and the rest of the core is frozen. The runs have no spin. The electron leaves the slab. Our own classical correction turns the thin slab, with a hole in every cell, into a thick solid with one hole. It treats the hole as a charge in a layered dielectric (after Komsa and Pasquarello, Phys. Rev. Lett. 110, 095505, 2013), whose permittivity is the slab's own answer to a field in r²SCAN. With a hole the bands' fillings are held, with few or no empty bands, so VASP's warnings of too few bands and of their order are expected. The energy is minimised until a step gains under 3 meV, or for at most 16 steps (twice, if those still gain over 30), in PBEsol from the ground state's orbitals, and then in each other functional from the last one's. That aims at the state which grows out of the ground state, though where the hole pulls an empty level down, electrons can drift into it. Charges are Bader's, from critic2, and count the hole's own. They're only a rough guide to a shift, since a hole makes its atom's basin swell, and the border between two atoms of one element moves easily. So a species' gain of Bader electrons overstates what the hole draws from the slab, most of all where its atom is bonded to the surface. A bond here is a distance within about 0.4 Å of the sum of two covalent radii.", "scale": "The calculation gives only differences, so each functional is made to match one measured line of each element, which no shift depends on: Zr 3d5/2 at 178.8 eV from the Fermi level in zirconium (as given by the X-Ray Data Booklet), with HSE06 made to match r²SCAN on ZrCl4 gas instead; C 1s at 290.84 eV in CH4 gas (as given by Wang and Chong, 2025); O 1s at 539.9 eV in H2O gas (as given by Ozaki et al., 2016). ", "known_errors": "Our lab check was on OH, water and small molecules on oxides, half of them on TiO₂. r²SCAN missed 14 measured shifts between two lines of one element in one sample by 0.30 eV on average, or 11% of their mean size (HSE06 by 0.31 eV and PBEsol by 0.29 eV), and by 1.1 at most, and had the right sign in 14 of the 14 of 0.2 eV or more. It missed 4 distances between lines of unlike elements by 0.34 eV on average, or 0.16% (HSE06 by 0.26 eV and PBEsol by 0.53 eV), and by 0.5 at most. That met our own marks. It had no case like this one, with such a species on this sort of substrate, so these values' errors may be larger. A transition metal's own line in a compound is less sure: r²SCAN missed 6 measured shifts of Ti, Cr, Fe and Co between gases by 0.45 eV on average, or 18% (HSE06 by 0.30 eV). The scale of Zr is set in a metallic crystal, and carries over to other materials less well. On such scales r²SCAN's binding energies of gases were off from measurements by -0.1 to +0.1 eV for Sn, -1.2 to -0.3 eV for Ti, -1.1 to -0.3 eV for Cr, +0.3 to +0.4 eV for Fe and +0.2 to +0.9 eV for Co (at most 0.3%), and no other element was tested. A distance between such a line and another element's has that error too, and shifts between like compounds should be surer. On the molecules by which we chose the PAW files, r²SCAN's shifts differed on average from those of all-electron PySCF, whose whole core relaxes, by 0.05 eV for Zr (2%; 4 molecules; 0.05 eV in the final-state part alone), 0.05 eV for C (1%; 10 molecules; 0.03 eV in the final-state part alone) and 0.03 eV for O (2%; 8 molecules; 0.05 eV in the final-state part alone). In tests on a few insulators and semiconductors, a line moved by 0.03 eV on average and 0.16 at most with the holes twice as far apart, at the same coverage (21 holes, in PBEsol); by 0.03 eV on average and 0.10 at most with a thicker slab (9 holes, in PBEsol); by 0.01 eV on average and 0.08 at most with a finer k-mesh (15 holes, in PBEsol); by 0.03 eV on average and 0.13 at most with a cutoff of 600 eV and exact projectors (9 holes, in r²SCAN). Between our thin slabs of one compound, the distance of the substrate's own lines from each other varies by up to about 0.4 eV (0.7 in SrTiO₃). No shift of a surface species from a free molecule was checked against measurements, and such a one also has the error of the face's vacuum level. The lines are for this coverage, and include the field of the species in the other cells. In three PBEsol tests outside metals, a quarter of the coverage moved a line by 0.14 to 0.37 eV, or 14 to 27% of the species' change to the vacuum level. A line also depends on its structure: bonds 0.02 Å shorter moved one molecule's Hf 4f by 0.22 eV.", "substrate": {"about": "Its own lines are of a hole on one atom near the clean slab's middle, which is only 5 Å under its outermost atoms, moved by their initial-state shifts to the mean of that element's atoms there.", "binding_energy_eV": {"Zr 3d5/2": {"r²SCAN": 186.1, "HSE06": 186.12, "PBEsol": 185.78}, "O 1s": {"r²SCAN": 534.66, "HSE06": 534.63, "PBEsol": 534.83}}, "standard_deviation_of_those_atoms'_levels_in_r²SCAN_eV": {"Zr": 0.05, "O": 0.22}, "electronic_permittivity_in_the_slab's_middle_in_r²SCAN": 4.9, "change_of_the_vacuum_level_from_the_clean_face's_in_r²SCAN_eV": 0.0}, "lines": [{"line": "Zr 3d5/2", "atom": "Zr1", "which_is": "Zr in C5H5Zr, bonded to 5 C, and to 3 O of the surface", "atoms_like_it_with_itself": 1, "bond_lengths_ang": {"C": [2.54, 2.55, 2.57, 2.59, 2.6], "surface O": [1.9, 1.98, 2.06]}, "height_over_the_clean_face's_outermost_heavy_atom_ang": 0.8, "binding_energy_eV": {"r²SCAN": 185.87, "HSE06": 185.84, "PBEsol": 185.6}, "shifts": [{"from": "the substrate's own line", "eV": {"r²SCAN": -0.23, "HSE06": -0.28, "PBEsol": -0.18}, "initial-state_part_in_r²SCAN_eV": -0.31, "final-state_part_in_r²SCAN_eV": 0.08}, {"from": "free ZrCp(NMe2)3's Zr bonded to 3 N and 5 C", "eV": {"r²SCAN": 0.41, "HSE06": 0.45, "PBEsol": 0.41}, "initial-state_part_in_r²SCAN_eV": 1.06, "final-state_part_in_r²SCAN_eV": -0.65}], "in_r²SCAN": {"bader_charge_without_and_with_the_hole_e": [2.4, 2.38], "species'_gain_of_bader_electrons_with_the_hole": 0.64, "correction_for_the_hole's_images_already_included_eV": 2.62}}, {"line": "C 1s", "atom": "C2", "which_is": "C in C5H5Zr, bonded to H, 2 C and Zr", "atoms_like_it_with_itself": 5, "bond_lengths_ang": {"H": [1.08], "C": [1.41, 1.42], "Zr": [2.57]}, "height_over_the_clean_face's_outermost_heavy_atom_ang": 3.1, "binding_energy_eV": {"r²SCAN": 289.54, "HSE06": 289.69, "PBEsol": 289.58}, "shifts": [{"from": "free ZrCp(NMe2)3's C bonded to H, 2 C and Zr", "eV": {"r²SCAN": -0.3, "HSE06": -0.26, "PBEsol": -0.31}, "initial-state_part_in_r²SCAN_eV": 0.45, "final-state_part_in_r²SCAN_eV": -0.75}], "in_r²SCAN": {"bader_charge_without_and_with_the_hole_e": [-0.21, -1.27], "species'_gain_of_bader_electrons_with_the_hole": 0.22, "correction_for_the_hole's_images_already_included_eV": 2.9}}, {"line": "O 1s", "atom": "O3", "which_is": "surface O bonded to 2 Zr, and to Zr of the species", "atoms_like_it_with_itself": 2, "bond_lengths_ang": {"Zr": [2.19, 2.22], "species Zr": [1.98]}, "height_over_the_clean_face's_outermost_heavy_atom_ang": -0.3, "binding_energy_eV": {"r²SCAN": 534.83, "HSE06": 534.82, "PBEsol": 534.99}, "shifts": [{"from": "the substrate's own line", "eV": {"r²SCAN": 0.17, "HSE06": 0.19, "PBEsol": 0.16}, "initial-state_part_in_r²SCAN_eV": 0.17, "final-state_part_in_r²SCAN_eV": 0.0}], "in_r²SCAN": {"bader_charge_without_and_with_the_hole_e": [-1.3, -0.8], "range_of_the_like_atoms'_initial-state_shifts_from_this_one_eV": [0.0, 0.25], "correction_for_the_hole's_images_already_included_eV": 2.47}}, {"line": "Zr 3d5/2", "atom": "Zr4", "which_is": "surface Zr bonded to 6 O", "atoms_like_it_with_itself": 1, "bond_lengths_ang": {"O": [1.97, 1.99, 2.17, 2.2, 2.24, 2.32]}, "height_over_the_clean_face's_outermost_heavy_atom_ang": -1.3, "binding_energy_eV": {"r²SCAN": 186.03, "HSE06": 186.05, "PBEsol": 185.73}, "shifts": [{"from": "the substrate's own line", "eV": {"r²SCAN": -0.07, "HSE06": -0.07, "PBEsol": -0.06}, "initial-state_part_in_r²SCAN_eV": -0.19, "final-state_part_in_r²SCAN_eV": 0.12}], "in_r²SCAN": {"bader_charge_without_and_with_the_hole_e": [2.62, 2.66], "correction_for_the_hole's_images_already_included_eV": 2.29}}, {"line": "Zr 3d5/2", "atom": "Zr5", "which_is": "surface Zr bonded to 6 O", "atoms_like_it_with_itself": 1, "bond_lengths_ang": {"O": [2.03, 2.12, 2.13, 2.16, 2.16, 2.32]}, "height_over_the_clean_face's_outermost_heavy_atom_ang": -1.2, "binding_energy_eV": {"r²SCAN": 186.67, "HSE06": 186.76, "PBEsol": 186.3}, "shifts": [{"from": "the substrate's own line", "eV": {"r²SCAN": 0.56, "HSE06": 0.63, "PBEsol": 0.51}, "initial-state_part_in_r²SCAN_eV": 0.47, "final-state_part_in_r²SCAN_eV": 0.09}], "in_r²SCAN": {"bader_charge_without_and_with_the_hole_e": [2.67, 2.71], "correction_for_the_hole's_images_already_included_eV": 2.31}}, {"line": "O 1s", "atom": "O6", "which_is": "surface O bonded to 2 Zr", "atoms_like_it_with_itself": 1, "bond_lengths_ang": {"Zr": [1.98, 1.99]}, "height_over_the_clean_face's_outermost_heavy_atom_ang": -0.4, "binding_energy_eV": {"r²SCAN": 533.65, "HSE06": 533.6, "PBEsol": 533.87}, "shifts": [{"from": "the substrate's own line", "eV": {"r²SCAN": -1.01, "HSE06": -1.03, "PBEsol": -0.96}, "initial-state_part_in_r²SCAN_eV": -0.93, "final-state_part_in_r²SCAN_eV": -0.08}], "in_r²SCAN": {"bader_charge_without_and_with_the_hole_e": [-1.21, -0.75], "correction_for_the_hole's_images_already_included_eV": 2.33}}, {"line": "O 1s", "atom": "O7", "which_is": "surface O bonded to Zr, and to Zr of the species", "atoms_like_it_with_itself": 1, "bond_lengths_ang": {"Zr": [2.07], "species Zr": [1.9]}, "height_over_the_clean_face's_outermost_heavy_atom_ang": 0.3, "binding_energy_eV": {"r²SCAN": 534.2, "HSE06": 534.16, "PBEsol": 534.38}, "shifts": [{"from": "the substrate's own line", "eV": {"r²SCAN": -0.46, "HSE06": -0.47, "PBEsol": -0.45}, "initial-state_part_in_r²SCAN_eV": -0.43, "final-state_part_in_r²SCAN_eV": -0.03}], "in_r²SCAN": {"bader_charge_without_and_with_the_hole_e": [-1.23, -0.76], "correction_for_the_hole's_images_already_included_eV": 2.52}}], "agreement_of_the_functionals": {"shifts_whose_sign_they_agree_on": 7, "shifts_whose_sign_they_disagree_on": 0, "other_shifts_within_0.1_eV_of_zero_in_one_or_more": 1, "their_mean_span": "0.06 eV, or 14% of the shifts' mean size"}, "clean_face's_top_atoms'_binding_energies_in_r²SCAN_eV": ["O bonded to H and 2 Zr, 0.0 Å deep: 535.68", "O bonded to H and 2 Zr, 0.3 Å deep: 536.22", "Zr bonded to 7 O, 1.2 Å deep: 186.55", "O bonded to 3 Zr, 1.2 Å deep: 534.07", "Zr bonded to 6 O, 1.7 Å deep: 185.88", "O bonded to 4 Zr, 2.6 Å deep: 534.58", "Zr bonded to 7 O, 2.0 Å deep: 186.24", "O bonded to 3 Zr, 1.8 Å deep: 534.34", "O bonded to 3 Zr, 2.8 Å deep: 534.17"], "structure": {"about": "In Å, with z along the outward normal. The atoms with lines are numbered, and the rest of the species and the slab's nearest atoms follow.", "cell_ang": [[11.97, 0.0, 0.0], [-4.981, 11.115, 0.0], [0.0, 0.0, 24.0]], "atoms": ["Zr1 0.00 0.00 0.00", "C2 1.19 -0.25 2.27", "O3 -1.54 -0.57 -1.10", "Zr4 3.32 3.98 -2.14", "Zr5 2.47 -3.48 -2.07", "O6 4.83 3.03 -1.25", "O7 0.09 1.83 -0.50", "C -0.63 -1.60 1.93", "C -1.10 -0.31 2.27", "C 0.02 0.52 2.49", "C 0.78 -1.56 1.92", "H -1.25 -2.46 1.71", "H -2.14 -0.02 2.36", "H 0.00 1.57 2.76", "H 2.20 0.10 2.35", "H 1.44 -2.39 1.69", "O 4.28 3.40 -3.76", "Zr 5.92 2.30 -2.72", "O 3.54 -4.22 -3.63", "O 1.19 -1.05 -1.33", "Zr 0.15 2.47 -2.47", "O 0.84 -3.13 -3.39", "O 1.64 -5.43 -2.07", "O 3.76 -1.74 -2.06", "O 4.17 -4.36 -1.05", "O 2.28 2.09 -1.97", "Zr -3.29 0.29 -2.08", "O 4.68 5.71 -2.02", "Zr -0.47 -1.42 -2.85", "O 2.14 5.84 -1.70", "O 1.36 4.07 -3.37", "O 0.55 -3.77 -0.81", "H 0.11 -3.03 -0.38", "O -2.17 -0.54 -3.67", "H 3.95 -5.12 -0.50", "O -1.86 1.86 -2.43", "O 4.65 0.62 -2.66", "O -1.61 -3.06 -2.53", "H 6.21 0.65 -0.42", "O -4.08 -1.76 -2.03"]}, "run_times": ["the ground state of a slab in VASP, in PBEsol and then r²SCAN and then HSE06, with its answer to a field (134 atoms): 2,909 s on 16 vCPUs (Intel Xeon).", "a core hole of a slab in VASP, in PBEsol and then r²SCAN and then HSE06, 7 runs (134 atoms): 1,679 to 2,512 s each on 16 vCPUs (AMD EPYC, Intel Xeon)."]}